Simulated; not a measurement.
{"material": "P-6m2 TaN(10-10) on I4/mcm Ta₂B(001)", "family": "joints between two conductors", "design": {"substrate": "Ta2B", "film": "TaN P-6m2", "fit": 1}, "method": "One abrupt interface between two stoichiometric slabs in vacuum, at 0 K, with the film strained to the substrate. Indices are on the axes of each space group's standard setting. Each crystal was relaxed beforehand in r²SCAN+rVV10 in VASP. The learned potential PET-MAD ranked its faces and endings, and with D3 chose the arrangement, and but for magnetic metals and some other magnets set the film's thinning and inner displacements and each slab's far face, which DFT holds as they are. r²SCAN+rVV10 in our DFT code (PAW, 480 eV, dipole correction) relaxed up to 6 Å on each side of the interface, and the same atoms of each slab alone, for up to three pairs of endings. The values are those of the pair with the highest work of separation less the cost of its two cuts, which is the potential's less what the bare slabs gain in DFT.", "check_against_measurements": {"summary": "The works were compared with published values for 30 pairs. The 6 pairs of solid elements, whose values rest on estimated surface energies, were 0.27 J/m² off (root mean square), but the 24 of a metal on a carbide, nitride or boride, mostly measured as liquid drops and then raised by 28% (the median by which the solid metals' calculated surface energies exceed their liquids' measured surface tensions), were 1.3 J/m² too high on average, and their differences hardly beat predicting none (1.15 against 1.26 J/m²). The work functions of 41 faces, nearly all of elements, were 0.31 eV off, and 0.11 eV too low on average. Works between other compounds, and the distance, are unchecked. About a fifth of the library was added after this comparison: most of its magnets, ordered alloys and semimetals, every crystal of over 24 atoms, and those with Pr, Nd or a noble gas.", "properties": {"work of separation": {"bar": "missed, with an error in a change of 1.18 J/m², against a bar of 0.45 and 1.44 for predicting no change", "least_change_taken_as_resolved": "1.45 J/m²"}, "contact potential": {"bar": "missed, with an error in a change of 0.41 eV, against a bar of 0.30 and 0.82 for predicting no change", "least_change_taken_as_resolved": "0.45 eV"}}}, "warnings": ["Nothing tests how far the two crystals would react in time, or whether this interface could be grown. Other faces, endings or oxygen contents can give very different values."], "substrate": {"formula": "Ta2B", "space_group": "I4/mcm", "lattice_lengths_A": [5.768, 5.768, 4.861], "face": "(001)", "cells_in_the_ending": 1, "outer_planes_before_relaxing": "Ta₄, B₂ at 1.2 Å, Ta₄ at 2.4 Å", "on_the_relaxed_bare_face": "each element's outermost atom lies at a depth of 0.0 Å for Ta and 1.1 Å for B", "bare_work_function_eV": 5.02}, "film": {"formula": "TaN", "space_group": "P-6m2", "lattice_lengths_A": [2.931, 2.931, 2.881], "face": "(10-10)", "cells_in_the_ending": 1, "outer_planes_before_relaxing": "N, Ta at 0.8 Å, N at 2.5 Å", "on_the_relaxed_bare_face": "each element's outermost atom lies at a depth of 0.0 Å for N and 0.6 Å for Ta", "note": "The lattice lengths are the unstrained crystal's, and the bare levels the strained film's.", "bare_work_function_eV": 5.49}, "fit": "4 cells of TaN(10-10) on 1 of Ta₂B(001), with [1-210] along [010], in 33.3 Å² and 70 atoms; the film is strained by +0.1% and −1.6% in the plane and +0.5% along its normal", "values": {"work_of_separation_J_per_m2": 4.37, "shortest_distance_across_A": 2.04, "contact_potential_eV": 0.47}, "standard_errors": {}, "definitions": {"work_of_separation_J_per_m2": "The energy to part the interface into two relaxed slabs, with the film still strained.", "shortest_distance_across_A": "The shortest distance between an atom of the substrate and one of the film.", "contact_potential_eV": "The film's work function less the substrate's, on the bare faces that join."}, "search": ["the learned potential PET-MAD, with D3's dispersion, relaxed 30 placings of 3 pairs of endings, and has a work of separation of 4.56 J/m² for this one", "Ta₂B ends, before relaxing and in one cell of its face, in Ta₄, B₂ at 1.2 Å, Ta₄ at 2.4 Å", "TaN ends, before relaxing and in one cell of its face, in N, Ta at 0.8 Å, N at 2.5 Å"], "other_endings": ["in the same DFT with Ta₂B ending in B, Ta₄ at 1.2 Å, B₂ at 2.4 Å (the cut goes through a plane of B₂, and leaves it partly filled, with B), which ranks 0.80 J/m² behind: contact potential +0.25 eV and work of separation 3.55 J/m², with a bare work function of 5.23 eV for Ta₂B and N–Ta nearest across (its joined cell's furthest atom, of B, moved 0.85 Å)"], "bonding": "shortest distance across 2.04 Å (N–Ta, the film's atom first); contacts within 1.17 times their covalent radii and 0.7 Å of both atoms' shortest: N–Ta 18.0 per nm² at 2.04–2.39 Å, Ta–Ta 6.0 per nm² at 2.91 Å", "structure": {"cell_A": [[5.768, 0.0, 0.0], [0.0, 5.768, 0.0], [0.0, 0.0, 38.4]], "symbols": "B B Ta Ta Ta Ta B B Ta Ta Ta Ta B B Ta Ta Ta Ta B B Ta Ta Ta Ta B B Ta Ta Ta Ta Ta N Ta N Ta N Ta N Ta N Ta N Ta N Ta N Ta N Ta N Ta N Ta N Ta N Ta N Ta N Ta N Ta N Ta N Ta N Ta N", "substrate_atoms": 30, "positions_from_the_learned_potential_A": [[2.89, 2.88, 7.58], [0.0, 0.0, 7.59], [1.91, 0.98, 8.22], [3.87, 4.79, 8.22], [4.79, 1.91, 8.22], [0.98, 3.87, 8.22], [0.0, 5.77, 9.42], [2.89, 2.88, 9.41], [4.8, 3.85, 10.66], [0.97, 1.92, 10.66], [1.92, 4.8, 10.66], [3.86, 0.97, 10.66], [2.88, 2.88, 11.91], [0.0, 5.77, 11.91], [1.92, 0.96, 13.1], [3.85, 4.81, 13.1], [4.81, 1.93, 13.1], [0.96, 3.84, 13.09], [5.77, 5.77, 14.33], [2.89, 2.88, 14.32], [4.81, 3.85, 15.52], [0.95, 1.93, 15.5], [1.94, 4.81, 15.5], [3.84, 0.97, 15.52], [2.88, 2.88, 16.69], [0.0, 0.0, 16.68], [1.74, 0.89, 17.99], [4.03, 4.8, 17.98], [4.62, 1.92, 17.98], [1.14, 3.78, 17.98], [5.76, 2.08, 30.82], [4.32, 0.64, 29.96], [4.32, 2.08, 28.28], [2.88, 0.64, 27.42], [5.76, 2.08, 25.74], [4.32, 0.64, 24.88], [4.32, 2.08, 23.18], [2.89, 0.64, 22.35], [2.89, 2.08, 20.63], [4.34, 0.6, 19.77], [2.88, 2.08, 30.82], [1.44, 0.64, 29.96], [1.44, 2.08, 28.28], [5.76, 0.64, 27.42], [2.88, 2.08, 25.74], [1.44, 0.64, 24.88], [1.44, 2.08, 23.19], [5.76, 0.64, 22.36], [0.02, 2.07, 20.63], [1.46, 0.65, 19.98], [5.76, 4.97, 30.82], [4.32, 3.52, 29.96], [4.32, 4.97, 28.28], [2.88, 3.52, 27.42], [5.76, 4.97, 25.74], [4.32, 3.52, 24.88], [4.33, 4.97, 23.18], [2.89, 3.52, 22.36], [2.86, 4.96, 20.62], [4.31, 3.49, 19.77], [2.88, 4.97, 30.82], [1.44, 3.52, 29.96], [1.44, 4.97, 28.28], [5.76, 3.52, 27.42], [2.88, 4.97, 25.74], [1.44, 3.52, 24.88], [1.44, 4.97, 23.19], [5.76, 3.53, 22.35], [5.76, 4.96, 20.63], [1.42, 3.53, 19.98]], "relaxed_positions_A": [[2.89, 2.88, 7.58], [0.0, 0.0, 7.59], [1.91, 0.98, 8.22], [3.87, 4.79, 8.22], [4.79, 1.91, 8.22], [0.98, 3.87, 8.22], [0.0, 5.77, 9.42], [2.89, 2.88, 9.41], [4.8, 3.85, 10.66], [0.97, 1.92, 10.66], [1.92, 4.8, 10.66], [3.86, 0.97, 10.66], [2.88, 2.88, 11.91], [0.0, 5.77, 11.91], [1.93, 0.95, 13.08], [3.84, 4.82, 13.08], [4.82, 1.94, 13.08], [0.96, 3.84, 13.08], [5.76, 5.77, 14.31], [2.89, 2.89, 14.31], [4.82, 3.83, 15.49], [0.96, 1.92, 15.5], [1.93, 4.81, 15.5], [3.84, 0.95, 15.49], [2.89, 2.9, 16.67], [-0.01, 0.02, 16.67], [1.72, 0.8, 17.99], [4.08, 4.85, 17.99], [4.58, 1.97, 17.99], [1.16, 3.69, 17.99], [5.77, 2.11, 30.83], [4.32, 0.67, 29.98], [4.32, 2.11, 28.29], [2.88, 0.67, 27.44], [5.77, 2.11, 25.75], [4.33, 0.67, 24.9], [4.33, 2.11, 23.2], [2.9, 0.67, 22.35], [2.89, 2.11, 20.64], [4.36, 0.64, 19.78], [2.88, 2.11, 30.83], [1.44, 0.67, 29.98], [1.44, 2.11, 28.29], [5.76, 0.67, 27.44], [2.88, 2.11, 25.75], [1.44, 0.67, 24.9], [1.44, 2.11, 23.2], [5.76, 0.66, 22.35], [0.02, 2.1, 20.64], [1.47, 0.68, 20.0], [5.77, 4.99, 30.83], [4.32, 3.55, 29.98], [4.32, 4.99, 28.29], [2.88, 3.55, 27.44], [5.77, 4.99, 25.75], [4.33, 3.55, 24.9], [4.33, 4.99, 23.2], [2.89, 3.55, 22.35], [2.86, 4.99, 20.64], [4.3, 3.52, 19.78], [2.88, 4.99, 30.83], [1.44, 3.55, 29.98], [1.44, 4.99, 28.29], [5.76, 3.55, 27.44], [2.88, 4.99, 25.75], [1.44, 3.55, 24.9], [1.44, 4.99, 23.2], [5.76, 3.56, 22.35], [5.77, 4.99, 20.64], [1.42, 3.56, 20.0]], "largest_force_eV_per_A": 0.016}, "run_times": ["structure search with the learned potential PET-MAD and D3 (70 atoms): 120 s on 16 vCPUs (AMD EPYC).", "r²SCAN+rVV10 relaxation of a slab in our DFT code, 5 runs (30 to 70 atoms): 83 to 340 s each on 16 vCPUs (Intel Xeon).", "r²SCAN+rVV10 single point of a slab in our DFT code, 5 runs (30 to 70 atoms): 45 to 132 s each on 16 vCPUs (Intel Xeon)."]}